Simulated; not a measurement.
{"property": "formation energy and charge levels of a defect in a 2D semiconductor or insulator", "host": "monolayer BiOCl (matlockite type)", "formula": "BiOCl", "defect": "Se on a site of Cl", "symbol": "Se_Cl", "series": ["Atoms on a site of Cl, in monolayer BiOCl, with what is put in changing", "Monolayers with Se on the site of an anion, with the host changing"], "method": "Plane-wave PAW DFT in our DFT code, on a free-standing monolayer that repeats only in its plane, with no symmetry and no vibrations. r²SCAN+rVV10 made 59 rough relaxations in a cell of 54 sites at one k-point, from different sites, remade bonds, random moves and net spins, and from the lowest neutral shapes among 120 relaxations in a learned potential. The search had no starts from the learned potential PET-MAD. In 3,051 other cases its starts gave a neutral form over 0.1 eV (4% of a typical gap) below the other first starts' in 1.0%, and such a form of another defect in 2.4%. That test covered only neutral states. r²SCAN+rVV10 relaxed the lowest few at each charge in the main cell of 150 sites at Γ, and HSE06, which has no dispersion here, relaxed the lowest few of those, and each charge's shape at the next. r²SCAN+rVV10 also tried HSE06's lowest. rev-vdW-DF2 relaxed only r²SCAN+rVV10's lowest, or failing that HSE06's. Each of these three functionals has its own lattice, which is held. Forces were brought under 0.025 eV/Å. The charges from −2 to +2 were tried. The screened hybrid is a single point on HSE06's structure. It is r²SCAN with a share of exact exchange that follows the sheet's calculated screening, from 16% at short range to 100% at long range. Spin–orbit coupling is only in the values that name it, which are single points with any moment along the normal. Each listed charge's lowest state in the main cell was tested by our DFT code's search for lower electronic states. A charged cell is corrected to a lone defect by our own form of the dielectric-slab correction (after Komsa and others, Phys. Rev. X 4, 031044), with r²SCAN+rVV10's static polarisabilities and the far atoms' potentials.", "lab_check_and_known_error": "This kind missed its lab check for levels, sites and ionisation energies, and passed it for the type of doping. The levels were measured by tunnelling in Mo and W dichalcogenides on substrates, while these sheets are free, and are themselves uncertain by 0.1 to 0.35 eV. With spin–orbit shifts added, HSE06's one-electron levels missed 21 measured depths by 0.30 eV on average (14% of the gap, against a mark of 10%), mostly by being shallower, and ordered 87% of clearly different pairs rightly. Its charge transition levels missed 12 by 0.29 eV (15%), the screened hybrid's by 0.27 (14%), and both ordered only 55% rightly. HSE06 had the measured type of doping in 24 of 26 cases, and the site, shape or spin in 10 of 14, some of them measured on thicker crystals, and two hosts' ionisation energies missed by 3% on average. Before doubtful measurements were set aside those were 25 of 29, 10 of 15 and, for three hosts, 6%. No formation energy was checked against a measurement. In r²SCAN+rVV10, and mostly in Mo and W dichalcogenides, a cell about twice as large moved formation energies and levels by 0.02 eV on average (under 1% of the mean energy or gap), though a shallow carrier's can move by 0.2. In that functional VASP repeated 49 formation energies to 0.02 eV on average (0.7% of their mean size), and 99 levels to under 0.01 eV (0.3% of the gap). In 59 cases from across this kind, a search with three times the starts found an HSE06 state that was over 0.1 eV lower (4% of a typical gap) at 10 of 195 charges, by up to 0.85 eV, though at none in a Mo or W dichalcogenide.", "definitions": "A defect counts as named while its guests stay near their sites and no other atom leaves its own by most of a bond. Other defects of the same atoms, such as swaps, weren't searched in full. Charge transition levels are thermodynamic, between the lowest shapes and spins found at each charge, and include the weakly screened energy of charging a sheet in vacuum. Of the band gaps, only the screened hybrid's and G₀W₀'s have that energy too, so a level just beyond another method's edge (a negative depth) can be inside a free sheet's gap. The screened hybrid's depths can be a few tenths of an eV too large, as its gap is mostly wider than G₀W₀'s and lacks spin–orbit coupling. A substrate or a dielectric would narrow the gap, and make donors and acceptors shallower. A carrier spreads over the cell if its mean weight on the outer half of the atoms is over 60% of that on all. A charge that is only such a carrier isn't counted, and a method that doesn't hold a charge has no value for its levels. A defect that is positive at mid-gap acts as a donor, and one that is negative as an acceptor, while a neutral one may still be a deep trap. There two charges are given where a level lies within 0.1 eV, and a neutral defect's spread carrier counts as given up. The screening length is 2π times the in-plane polarisability. One-electron levels are Kohn–Sham eigenvalues above that method's valence band, aligned by the far atoms with no charge correction. They're among the ten bands on either side of the last filled one, less those that spread over the cell. Without spin or spin–orbit coupling each holds two electrons. HSE06's solid reservoirs have r²SCAN+rVV10's cells, which are scaled to its own minimum unless they hold layers, chains or molecules. In a limit that is rich in one of the host's elements, the monolayer sets the other's, and no further compound is considered. A method in which the monolayer is unstable against its elements has no such limits. Heights count from the bent sheet, and nearest atoms are in Å from the defect's middle, with z along the normal. Moments are Hirshfeld's. A small v is a vacancy.", "notes": ["At the charge +2 the atoms ended as another defect than HSE06's, or didn't settle, in rev-vdW-DF2, so those values are left out.", "At the charge -2, r²SCAN+rVV10 didn't hold a further electron at the defect.", "The charge +3 wasn't tried, and may be stable too."], "host_values": {"lattice_constants_Å": {"HSE06": [3.855], "r²SCAN+rVV10": [3.851], "rev-vdW-DF2": [3.877]}, "bonds_in_HSE06_Å": {"Bi–O": [2.3], "Bi–Cl": [3.06]}, "band_gap_eV": {"HSE06": 3.77, "screened hybrid": 4.93, "r²SCAN+rVV10": 3.2, "rev-vdW-DF2": 2.75, "r²SCAN+rVV10 with spin–orbit coupling": 2.85, "G₀W₀ from r²SCAN, on HSE06's structure": 4.82}, "valence_band_from_the_vacuum_eV": {"HSE06": -8.18, "screened hybrid": -8.81, "r²SCAN+rVV10": -7.71, "rev-vdW-DF2": -7.66, "r²SCAN+rVV10 with spin–orbit coupling": -7.74}, "static_screening_length_in_r²SCAN+rVV10_Å": 226.0, "carriers_trapped_by_the_perfect_sheet": {"about": "In the same cells and methods, the sheet with no defect was searched for a pair of holes or of electrons that traps itself, from joined atoms and broken bonds, and in HSE06 for a single carrier, from a few distortions. A positive depth means that they are lower trapped than in the band, and a negative one that the state is metastable. No barrier to trapping was calculated, and none of this was checked against a measurement.", "states": [{"carriers": "two electrons", "structure_in_HSE06": "Of the host's atoms, these have drawn together: Bi–Bi from 3.86 to 3.00 Å. Of the host's atoms, these have drawn apart: Bi–O from 2.30 to 2.90 Å and Bi–O from 2.30 to 2.91 Å.", "transition": "(0/-2)", "below_the_conduction_band_eV": {"HSE06": -0.48, "screened hybrid": 0.02, "r²SCAN+rVV10": -0.71}}, {"carriers": "a hole", "structure_in_HSE06": "No bond is made or broken. The largest moment is 0.16 μB, on Bi.", "transition": "(+1/0)", "above_the_valence_band_eV": {"HSE06": -0.05, "screened hybrid": 0.51}}, {"carriers": "two holes", "structure_in_HSE06": "One O lies 1.30 Å sideways from a site of O, with 1 O at 1.45 Å and 2 Bi at 2.29 Å. From it, that site's other neighbours are 3 O at 3.00 (×2) and 3.87 Å and 2 Bi at 3.45 Å.", "transition": "(+2/0)", "above_the_valence_band_eV": {"HSE06": 0.07, "screened hybrid": 0.5, "r²SCAN+rVV10": -0.53}}]}, "formation_energy_eV_per_formula_unit": {"HSE06": -3.67, "r²SCAN+rVV10": -4.31, "rev-vdW-DF2": -4.11}}, "formation_energy_when_neutral_eV": {"from solid Se (P3_121) and Cl₂ gas": {"HSE06": 2.72, "r²SCAN+rVV10": 3.01, "rev-vdW-DF2": 2.93}}, "charge_with_the_Fermi_level_at_mid_gap": {"HSE06": "-1", "screened hybrid": "-1", "r²SCAN+rVV10": "-1", "rev-vdW-DF2": "-1"}, "charges_stable_within_the_gap": {"HSE06": [2, 1, 0, -1], "screened hybrid": [2, 1, 0, -1]}, "charge_transition_levels": [{"transition": "(+2/+1)", "from_the_vacuum_eV": {"HSE06": -7.35, "screened hybrid": -7.48, "r²SCAN+rVV10": -7.38, "r²SCAN+rVV10 with spin–orbit coupling": -7.36}, "above_the_valence_band_eV": {"HSE06": 0.83, "screened hybrid": 1.33, "r²SCAN+rVV10": 0.34, "r²SCAN+rVV10 with spin–orbit coupling": 0.38}, "below_the_conduction_band_eV": {"HSE06": 2.94, "screened hybrid": 3.61, "r²SCAN+rVV10": 2.86, "r²SCAN+rVV10 with spin–orbit coupling": 2.47}}, {"transition": "(+1/0)", "from_the_vacuum_eV": {"HSE06": -6.76, "screened hybrid": -6.98, "r²SCAN+rVV10": -6.94, "rev-vdW-DF2": -6.76, "r²SCAN+rVV10 with spin–orbit coupling": -6.92}, "above_the_valence_band_eV": {"HSE06": 1.42, "screened hybrid": 1.83, "r²SCAN+rVV10": 0.77, "rev-vdW-DF2": 0.9, "r²SCAN+rVV10 with spin–orbit coupling": 0.82}, "below_the_conduction_band_eV": {"HSE06": 2.35, "screened hybrid": 3.11, "r²SCAN+rVV10": 2.42, "rev-vdW-DF2": 1.85, "r²SCAN+rVV10 with spin–orbit coupling": 2.03}}, {"transition": "(0/-1)", "from_the_vacuum_eV": {"HSE06": -6.76, "screened hybrid": -6.76, "r²SCAN+rVV10": -6.7, "rev-vdW-DF2": -6.78, "r²SCAN+rVV10 with spin–orbit coupling": -6.83}, "above_the_valence_band_eV": {"HSE06": 1.42, "screened hybrid": 2.05, "r²SCAN+rVV10": 1.01, "rev-vdW-DF2": 0.88, "r²SCAN+rVV10 with spin–orbit coupling": 0.91}, "below_the_conduction_band_eV": {"HSE06": 2.35, "screened hybrid": 2.89, "r²SCAN+rVV10": 2.19, "rev-vdW-DF2": 1.87, "r²SCAN+rVV10 with spin–orbit coupling": 1.94}}], "agreement_of_the_methods": "HSE06, r²SCAN+rVV10 and rev-vdW-DF2 agree on the sign of the formation energy from the elements, and span 0.29 eV, or 10% of the largest. HSE06, screened hybrid, r²SCAN+rVV10 and rev-vdW-DF2 agree on its charge at mid-gap. From the vacuum, the 3 functionals' (+2/+1) levels span 0.13 eV, or 3% of HSE06's gap. From the vacuum, the 4 functionals' (+1/0) levels span 0.22 eV, or 6% of HSE06's gap. From the vacuum, the 4 functionals' (0/-1) levels span 0.08 eV, or 2% of HSE06's gap.", "states": [{"charge": 2, "method": "HSE06", "net_spin_μB": 1, "structure": "One O lies 0.97 Å inwards and 1.00 Å sideways from a site of Cl, with 1 Se at 1.75 Å and 2 Bi at 2.42 Å. From it, that site's other neighbours are 3 O at 2.73 (×2) and 3.36 Å and 2 Bi at 3.62 Å. One Se lies 0.47 Å outwards from a site of Cl, with 1 O at 1.75 Å. A site of O is empty, and around it Bi–O is 2.29 (×2), 2.32 (×2), 2.35 (×2) and 2.39 (×2) Å, against 2.30 Å in the perfect sheet. Those two sites are 3.29 Å apart.", "largest_moments_μB": ["Se 0.65", "O 0.23"], "Bader_charges_e": ["O -1.11", "Se +0.44"], "one_electron_levels_in_the_gap_eV": {"HSE06": ["0.13: up, filled, 39% on Se, 34% on O, 15% on Cl, 11% on Bi", "0.63: up, filled, 55% on Se, 25% on O, 12% on Cl, 9% on Bi", "0.86: down, filled, 58% on Se, 24% on O, 10% on Cl, 8% on Bi", "2.42: down, empty, 60% on Se, 26% on O, 9% on Bi, 5% on Cl"], "r²SCAN+rVV10 with spin–orbit coupling": ["0.06: filled", "0.40: filled", "0.60: filled", "1.31: empty"]}, "charge_correction_eV": 2.23, "nearest_atoms": ["O 0.00 0.03 1.74", "Se 0.00 -0.99 3.18", "Bi -2.21 0.97 1.46", "Bi 2.21 0.97 1.46", "Bi 0.00 -1.16 -1.24", "Bi 0.00 3.08 -1.35", "O -1.85 2.76 0.08", "O 1.85 2.76 0.08", "O -1.97 -0.89 0.09", "O 1.97 -0.89 0.09", "Cl 0.00 3.00 2.72", "Bi -2.01 -2.95 1.29", "Bi 2.01 -2.95 1.29", "Cl -1.92 0.95 -2.55", "Cl 1.92 0.95 -2.55", "O 0.00 -2.88 0.06", "Cl 0.00 -4.77 2.68", "O 0.00 4.82 -0.01", "O 3.94 0.97 0.06", "O -3.94 0.97 0.06", "Cl 3.96 -0.95 2.72", "Cl -3.96 -0.95 2.72", "Bi 3.84 -0.94 -1.22", "Bi -3.84 -0.94 -1.22", "Bi -1.91 4.78 1.30", "Bi 1.91 4.78 1.30", "Bi 3.87 2.86 -1.23", "Bi -3.87 2.86 -1.23"]}, {"charge": 1, "method": "HSE06", "net_spin_μB": 0, "structure": "One Se lies 0.19 Å inwards and 0.24 Å sideways from a site of Cl, with 1 O at 1.90 Å and 4 Bi at 3.01 (×2) and 3.18 (×2) Å. From it, that site's other neighbours are 3 O at 3.21 (×2) and 3.25 Å. Of the host's atoms, these have drawn apart: Bi–O from 2.30 to 3.61 Å.", "Bader_charges_e": ["Se -0.04"], "one_electron_levels_in_the_gap_eV": {"HSE06": ["0.28: filled, 53% on Se, 23% on O, 14% on Bi, 10% on Cl", "0.54: filled, 57% on Se, 20% on O, 12% on Bi, 11% on Cl"], "r²SCAN+rVV10 with spin–orbit coupling": ["0.19 (×2): filled", "0.48 (×2): filled", "2.75 (×2): empty"]}, "charge_correction_eV": 0.57, "nearest_atoms": ["Se 0.00 0.00 2.53", "O 0.00 1.00 0.92", "Bi -2.19 1.75 1.43", "Bi 2.19 1.75 1.42", "Bi -1.99 -2.17 1.33", "Bi 1.99 -2.17 1.32", "O 0.00 -2.15 0.09", "O -2.07 -0.26 0.08", "O 2.07 -0.26 0.08", "Bi 0.00 -0.31 -1.07", "Cl 0.00 3.68 2.69", "Cl 0.00 -4.05 2.70", "Cl 3.96 -0.24 2.72", "Cl -3.96 -0.24 2.72", "O 1.88 3.56 0.06", "O -1.88 3.56 0.06"], "next_states_found": [{"higher_by_eV": {"HSE06": 0.37}, "net_spin_μB": 2, "structure": "One Se lies 1.11 Å outwards and 0.68 Å sideways from a site of Cl, with 2 Bi at 3.48 Å. From it, that site's other neighbours are 4 O at 3.96, 4.28 (×2) and 4.57 Å and 2 Bi at 4.19 Å."}]}, {"charge": 0, "method": "HSE06", "net_spin_μB": 1, "structure": "One Se lies 0.08 Å outwards from a site of Cl, with 4 Bi at 3.11 (×3) and 3.14 Å. From it, that site's other neighbours are 4 O at 3.32 Å.", "largest_moments_μB": ["Se 0.84"], "Bader_charges_e": ["Se -0.51"], "one_electron_levels_in_the_gap_eV": {"HSE06": ["0.29 (×2): up, filled, 48% on Se, 21% on O, 17% on Bi, 15% on Cl", "0.52 (×2): down, filled, 56% on Se, 18% on O, 16% on Bi, 11% on Cl", "1.99: down, empty, 75% on Se, 13% on O, 9% on Bi"], "r²SCAN+rVV10 with spin–orbit coupling": ["0.17: filled", "0.32: filled", "0.36: filled", "0.49: filled", "1.13: empty"]}, "nearest_atoms": ["Se 0.00 0.00 2.77", "Bi -1.94 -1.94 1.31", "Bi 1.95 -1.94 1.31", "Bi -1.94 1.96 1.30", "Bi 1.96 1.96 1.30", "O 0.00 1.93 0.06", "O 1.93 0.00 0.06", "O 0.00 -1.92 0.06", "O -1.92 0.00 0.06", "Bi 0.00 0.01 -1.21", "Cl 0.00 3.88 2.68", "Cl -3.88 0.00 2.68", "Cl 0.00 -3.88 2.68", "Cl 3.89 0.00 2.68"], "next_states_found": [{"higher_by_eV": {"HSE06": 0.04}, "net_spin_μB": 1, "structure": "One Se lies 0.31 Å outwards from a site of Cl, with 4 Bi at 3.11, 3.15 and 3.26 (×2) Å. From it, that site's other neighbours are 4 O at 3.54 Å."}]}, {"charge": -1, "method": "HSE06", "net_spin_μB": 0, "structure": "One Se lies 0.10 Å outwards from a site of Cl, with 4 Bi at 2.96 (×2), 2.98 and 3.00 Å. From it, that site's other neighbours are 4 O at 3.38 Å.", "Bader_charges_e": ["Se -0.91"], "one_electron_levels_in_the_gap_eV": {"HSE06": ["0.60 (×2): filled, 52% on Se, 19% on Bi, 19% on O, 10% on Cl", "0.63: filled, 66% on Se, 15% on O, 12% on Bi, 7% on Cl"], "r²SCAN+rVV10 with spin–orbit coupling": ["0.35 (×2): filled", "0.54 (×2): filled", "0.58 (×2): filled"]}, "charge_correction_eV": 0.53, "nearest_atoms": ["Se 0.00 0.00 2.77", "Bi -1.84 -1.83 1.34", "Bi 1.84 -1.83 1.34", "Bi -1.84 1.86 1.33", "Bi 1.86 1.87 1.32", "O 0.00 -1.92 0.00", "O -1.93 0.01 0.00", "O 1.94 0.01 0.00", "O 0.00 1.94 0.00", "Cl 0.00 -3.83 2.67", "Cl -3.83 0.00 2.67", "Cl 0.00 3.84 2.67", "Cl 3.84 0.01 2.67", "Bi 0.00 0.01 -1.27"]}], "lowest_neutral_shapes_of_the_search": [{"method": "r²SCAN+rVV10, roughly, in the small cell", "above_the_lowest_eV": 0.0, "net_spin_μB": 1, "structure": "One Se lies 0.09 Å outwards from a site of Cl, with 4 Bi at 3.11 Å. From it, that site's other neighbours are 4 O at 3.33 Å."}, {"method": "r²SCAN+rVV10, roughly, in the small cell", "above_the_lowest_eV": 0.0, "net_spin_μB": 1, "structure": "One Se lies 0.29 Å outwards from a site of Cl, with 4 Bi at 3.11 (×2) and 3.24 (×2) Å. From it, that site's other neighbours are 4 O at 3.52 (×3) and 3.53 Å."}], "run_times": ["r²SCAN+rVV10 single point in our DFT code (54 atoms): 20 s on 4 vCPUs (AMD EPYC).", "r²SCAN+rVV10 rough relaxations of the search, up to eight in turn, in our DFT code, 14 runs (54 atoms): 93 to 3,419 s each on 4 vCPUs (AMD EPYC 9755).", "relaxations with a learned potential, and not DFT (54 atoms): 8 s on one shared H100.", "r²SCAN+rVV10 single point in our DFT code, 6 runs (150 atoms): 66 to 372 s each on 16 vCPUs (AMD EPYC, AMD EPYC 9755).", "r²SCAN+rVV10 relaxation in our DFT code, 9 runs (150 atoms): 250 to 802 s each on 16 vCPUs (AMD EPYC 9755).", "HSE06 single point in our DFT code (150 atoms): 15 s on one H200.", "HSE06 relaxation in our DFT code, 12 runs (150 atoms): 16 to 72 s each on one H100.", "HSE06 search for a lower electronic state in our DFT code, 5 runs (150 atoms): 57 to 87 s each on one H100.", "r²SCAN+rVV10 search for a lower electronic state in our DFT code, 5 runs (150 atoms): 373 to 1,664 s each on 16 vCPUs (AMD EPYC 9755).", "screened hybrid single point in our DFT code (150 atoms): 45 s on one H200.", "screened hybrid single point with a search for a lower electronic state in our DFT code, 4 runs (150 atoms): 64 to 208 s each on one H100.", "rev-vdW-DF2 single point in our DFT code (150 atoms): 45 s on 16 vCPUs (AMD EPYC).", "rev-vdW-DF2 relaxation with a search for a lower electronic state in our DFT code, 4 runs (150 atoms): 146 to 588 s each on 16 vCPUs (AMD EPYC 9755, Intel Xeon 6975P-C).", "r²SCAN+rVV10 spin–orbit single point in our DFT code (150 atoms): 15 s on one H200.", "r²SCAN+rVV10 spin–orbit single point with a search for a lower electronic state in our DFT code, 4 runs (150 atoms): 15 to 58 s each on one H100."]}